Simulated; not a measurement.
{"property": "hyperfine couplings of a paramagnetic defect, as ESR and ENDOR would see them", "host": "β-Si₃N₄", "formula": "Si3N4", "defect": "Al on a site of Si next to B on a site of Si", "symbol": "Al_Si–B_Si", "charge": -1, "spin_S": "1/2", "method": "Every coupling is calculated by DFT, and not measured, in the plane-wave PAW program VASP 6.6.1 (a patched build), with the tensors as in Szász, Hornos, Marsman and Gali (Phys. Rev. B 88, 075202). Each is under its method's name: the screened hybrid HSE06; DD-PBE0, an unscreened hybrid with a share of 1/ε∞ = 0.248 of exact exchange (with ε∞ from r²SCAN in our DFT code); the meta-GGA r²SCAN; or the GGA PBEsol. With less exact exchange a trapped carrier tends to spread further. The cell has 168 sites, on r²SCAN's lattice from our DFT code, with the Γ point alone, a cutoff of 400 eV and the PAW files Al_GW, B, N and Si_GW. The starting structure and the spin came from an earlier search over sites, shapes and spins, in r²SCAN and HSE06 in our DFT code. HSE06 relaxed it at that spin, aiming at forces under 0.05 eV/Å. Each method was then made self-consistent at that one structure and spin, from HSE06's orbitals. The contact term includes VASP's perturbative term for the core's polarisation at B and N, which VASP finds with a GGA's potential in every method. It leaves out the frozen core's polarisation at Al and Si. The calculation is scalar-relativistic, with no spin–orbit coupling, and so has no g shift and no orbital term. It has no vibrations either. Nuclear spins, moments and abundances are from EasySpin's table, after Stone (IAEA INDC(NDS)-0658 and 0650).", "lab_check": "For nuclei other than transition-metal guests' own, the method passed its check against 73 measured couplings of 45 centres: HSE06's median error in a coupling's size was 7%, with 65 within 30%. DD-PBE0's was 7%, r²SCAN's 10% and PBEsol's 19%. HSE06's median error in 16 measured quadrupole couplings' sizes was 8%, and 58 of 71 centres had the point group of their source's model. Signs weren't checked, and many of the measured values were read from abstracts or from others' tables. Another 8 measured centres have no finished calculation.", "known_error": "In tests in HSE06 on a few centres, the largest coupling of the atom with the most spin changed by up to 7% in a cell twice as large (5 centres, in SiC, AlN, Si₃N₄ and HfO₂), by up to 3% with a higher cutoff and finer grids (9 centres), and by under 1% when relaxed further (10). In the first two of those tests, weaker couplings changed by up to 11% and 6%. All of those were at the Γ point. For five more centres in smaller cells of InGaZnO₄, In₂O₃ and ZnO, three of them at a mean-value point, the higher cutoff and finer grids changed none by over 4%. In narrower gaps the spin reaches further, and the errors are larger: for Se⁺ in Si, in PBEsol, 512 sites on a mesh changed the nearest Si's coupling by about 20%, and a weaker one by over a factor of two. Each PAW file was tested on a few small radicals or free ions, against all-electron X2C in PySCF in the same functional, with the coupling's operator by our own code. Each isotope below has VASP's error in a for the worst test with s-like spin, and for the worst with pure p or d spin, whose a comes from polarisation alone, where there was such a test. Those errors are percentages of the all-electron HSE06 value, and a positive one lies on the side away from zero. With p or d spin, much of r²SCAN's and PBEsol's difference from HSE06 in a is this error in the core's treatment, so b and the atoms' spins compare the functionals more fairly. The field gradients weren't tested in that way. Quadrupole couplings of B, Zn, Ga, Ge and In may be somewhat off. Searching 61 defects again, with three times the random moves, found a lower state at 7 of their 183 stable charges (4%).", "definitions": "Couplings are for H = S·A·I, with the state's whole spin S, and include the sign of the isotope's magnetic moment. The isotropic part a is the contact term. The axial part b is half of the dipolar principal value of largest size, so an axial tensor has a + 2b along its axis and a − b across it. At g = 2, 28.0 MHz splits a line by 1 mT. Vzz is the electric field gradient's principal value of largest size, and η is |Vxx − Vyy|/|Vzz|. In the methods other than HSE06, b and Vzz are from the principal values whose axes lie nearest to HSE06's. An atom's spin is the net spin, in electrons, of all the space that is nearer to it than to any other atom, so a vacancy's is shared among its neighbours. The parts by angular momentum are those within its PAW sphere, which misses much of a diffuse orbital and can take in some of a neighbour's. Places are in Å from the defect's middle. They and the axes are in the Cartesian frame of the primitive cell below. A small v is a vacancy.", "notes": ["The quadrupole coupling of Al may be somewhat too small, through its PAW file."], "structure_in_HSE06": {"in_words": "One Al lies on a 4-fold site of Si, with 4 N at 1.82 to 1.90 Å. One B lies on a 4-fold site of Si, with 4 N at 1.59 to 1.63 Å. Those two atoms are 3.04 Å apart.", "atoms_as_element_x_y_z_spin": ["Al -1.51 0.19 0.00 0.00", "B 1.51 -0.19 0.00 -0.01", "N 2.23 -0.63 1.35 0.03", "N 2.23 -0.64 -1.34 0.03", "N 1.25 1.39 0.00 0.00", "N 0.05 -0.91 0.00 0.78", "N -1.57 1.14 -1.55 0.01", "N -1.57 1.14 1.54 0.01", "N -2.97 -0.93 0.00 0.00"]}, "spin_on_all_atoms_by_element": {"HSE06": {"Al": 0.0, "B": -0.01, "N": 1.0, "Si": 0.01}, "DD-PBE0": {"Al": 0.0, "B": -0.01, "N": 1.0, "Si": 0.01}, "r²SCAN": {"Al": 0.0, "B": -0.01, "N": 1.01, "Si": 0.01}, "PBEsol": {"Al": 0.0, "B": -0.01, "N": 0.99, "Si": 0.02}}, "isotopes": {"²⁷Al": {"I": "5/2", "γ/2π_MHz/T": 11.103, "Q_barn": 0.1466, "natural_abundance_percent": 100.0, "tests_on_radicals": {"with s-like spin": {"all_electron_a_in_HSE06_MHz": 640, "VASP's_error_percent": {"HSE06": -1, "r²SCAN": -5, "PBEsol": 0}}, "with pure p spin": {"all_electron_a_in_HSE06_MHz": -118, "VASP's_error_percent": {"HSE06": 4, "r²SCAN": 11, "PBEsol": -4}}, "VASP's_error_in_b_in_HSE06_percent": 0}}, "¹¹B": {"I": "3/2", "γ/2π_MHz/T": 13.663, "Q_barn": 0.04059, "natural_abundance_percent": 80.1, "tests_on_radicals": {"with s-like spin": {"all_electron_a_in_HSE06_MHz": 375, "VASP's_error_percent": {"HSE06": 1, "r²SCAN": 2, "PBEsol": 4}}, "with pure p spin": {"all_electron_a_in_HSE06_MHz": -22.0, "VASP's_error_percent": {"HSE06": 99, "r²SCAN": -81, "PBEsol": 5}}, "VASP's_error_in_b_in_HSE06_percent": 2}}, "¹⁴N": {"I": "1", "γ/2π_MHz/T": 3.078, "Q_barn": 0.02044, "natural_abundance_percent": 99.632, "tests_on_radicals": {"with s-like spin": {"all_electron_a_in_HSE06_MHz": 127, "VASP's_error_percent": {"HSE06": 2, "r²SCAN": 13, "PBEsol": 5}}, "with pure p spin": {"all_electron_a_in_HSE06_MHz": 26.2, "VASP's_error_percent": {"HSE06": 6, "r²SCAN": 67, "PBEsol": 22}}, "VASP's_error_in_b_in_HSE06_percent": 3}}, "²⁹Si": {"I": "1/2", "γ/2π_MHz/T": -8.465, "natural_abundance_percent": 4.6832, "tests_on_radicals": {"with s-like spin": {"all_electron_a_in_HSE06_MHz": -416, "VASP's_error_percent": {"HSE06": 1, "r²SCAN": -5, "PBEsol": 2}}, "with pure p spin": {"all_electron_a_in_HSE06_MHz": -145, "VASP's_error_percent": {"HSE06": 3, "r²SCAN": -15, "PBEsol": 8}}, "VASP's_error_in_b_in_HSE06_percent": -1}}}, "about_the_shells": "No symmetry was imposed on the runs. The approximate point group has those of the crystal's operations that keep the nearby atoms within 0.07 Å (0.2 Å in a flexible network, if its bonds match), and the main spins and their couplings within 15%, in HSE06 or on a mesh if one was run. Spins and tensors are averaged over it, since the supercell and its k-point often have less symmetry than the defect. Where they split like nuclei by more than that, the group found is too low. A shell is the nuclei of one element that lie about as far from the defect's middle and whose principal values match within about 5% of the largest, by symmetry or by chance. Its values are their mean, and its place, neighbours and axis are those of one of them. Only the defect's own atoms, those with the most spin and the most strongly coupled are given, and none that lies nearly as close to the defect's image in the next cell. The values are for one frozen structure, whose spin can be gathered on fewer atoms than ESR finds. A real centre that hops or tunnels between like distortions shows their average, and one on another of the host's sites may differ.", "approximate_point_group": "Cs", "shells": [{"nucleus": "²⁷Al", "count": 1, "role": "the defect's own", "place_Å": "-1.51 0.19 0.00", "from_the_nearest_atom_with_the_most_spin_Å": 1.9, "neighbours": "4 N at 1.82 to 1.90 Å", "spin_on_each_atom": {"HSE06": 0.0, "DD-PBE0": 0.0, "r²SCAN": -0.002, "PBEsol": 0.001}, "spin_in_its_sphere_in_HSE06": {"s": -0.003, "p": -0.005, "d": 0.003}, "isotropic_a_MHz": {"HSE06": -25.5, "DD-PBE0": -25.5, "r²SCAN": -25.8, "PBEsol": -20.1}, "axial_b_MHz": {"HSE06": -0.35, "DD-PBE0": -0.35, "r²SCAN": -0.26, "PBEsol": -0.36}, "principal_values_in_HSE06_MHz": [-26.2, -25.4, -24.9], "axis_of_b_in_HSE06": "0.69 0.73 0.00", "quadrupole_coupling_eQVzz/h_MHz": {"HSE06": -5.36, "DD-PBE0": -5.38, "r²SCAN": -5.01, "PBEsol": -4.76}, "η_in_HSE06": 0.43}, {"nucleus": "¹¹B", "count": 1, "role": "the defect's own", "place_Å": "1.51 -0.19 0.00", "from_the_nearest_atom_with_the_most_spin_Å": 1.63, "neighbours": "4 N at 1.59 to 1.63 Å", "spin_on_each_atom": {"HSE06": -0.011, "DD-PBE0": -0.011, "r²SCAN": -0.013, "PBEsol": -0.006}, "spin_in_its_sphere_in_HSE06": {"s": -0.004, "p": -0.014}, "isotropic_a_MHz": {"HSE06": -18.6, "DD-PBE0": -18.6, "r²SCAN": -20.8, "PBEsol": -13.4}, "core's_part_of_a_in_HSE06_MHz": 2.01, "axial_b_MHz": {"HSE06": 2.17, "DD-PBE0": 2.18, "r²SCAN": 1.9, "PBEsol": 1.67}, "principal_values_in_HSE06_MHz": [-21.4, -20.2, -14.3], "axis_of_b_in_HSE06": "0.91 0.42 0.00", "quadrupole_coupling_eQVzz/h_MHz": {"HSE06": 0.36, "DD-PBE0": 0.36, "r²SCAN": 0.31, "PBEsol": 0.18}, "η_in_HSE06": 0.6}, {"nucleus": "¹⁴N", "count": 1, "role": "the one with the most spin in HSE06", "place_Å": "0.05 -0.91 0.00", "neighbours": "1 B at 1.63 Å, 1 Si at 1.78 Å and 1 Al at 1.90 Å", "spin_on_each_atom": {"HSE06": 0.776, "DD-PBE0": 0.778, "r²SCAN": 0.735, "PBEsol": 0.608}, "spin_in_its_sphere_in_HSE06": {"s": 0.02, "p": 0.514}, "isotropic_a_MHz": {"HSE06": 29.6, "DD-PBE0": 29.2, "r²SCAN": 50.7, "PBEsol": 18.0}, "core's_part_of_a_in_HSE06_MHz": -37.8, "axial_b_MHz": {"HSE06": 37.8, "DD-PBE0": 38.0, "r²SCAN": 36.5, "PBEsol": 29.6}, "principal_values_in_HSE06_MHz": [105, -8.31, -8.13], "axis_of_b_in_HSE06": "0.00 0.00 1.00", "quadrupole_coupling_eQVzz/h_MHz": {"HSE06": 4.24, "DD-PBE0": 4.27, "r²SCAN": 3.9, "PBEsol": 2.92}, "η_in_HSE06": 0.59}, {"nucleus": "²⁹Si", "count": 1, "place_Å": "-0.31 -2.66 0.00", "from_the_nearest_atom_with_the_most_spin_Å": 1.78, "neighbours": "4 N at 1.71 to 1.78 Å", "spin_on_each_atom": {"HSE06": 0.006, "DD-PBE0": 0.006, "r²SCAN": 0.003, "PBEsol": 0.008}, "spin_in_its_sphere_in_HSE06": {"s": -0.003, "p": -0.006, "d": 0.007}, "isotropic_a_MHz": {"HSE06": 29.9, "DD-PBE0": 29.9, "r²SCAN": 29.3, "PBEsol": 22.1}, "axial_b_MHz": {"HSE06": -0.48, "DD-PBE0": -0.48, "r²SCAN": -0.5, "PBEsol": -0.54}, "principal_values_in_HSE06_MHz": [30.7, 30.1, 28.9], "axis_of_b_in_HSE06": "0.00 0.00 1.00"}, {"nucleus": "¹⁴N", "count": 2, "place_Å": "-0.18 -0.90 -2.83", "from_the_nearest_atom_with_the_most_spin_Å": 2.84, "neighbours": "3 Si at 1.73 to 1.75 Å", "spin_on_each_atom": {"HSE06": 0.062, "DD-PBE0": 0.062, "r²SCAN": 0.071, "PBEsol": 0.082}, "spin_in_its_sphere_in_HSE06": {"s": 0.002, "p": 0.046}, "isotropic_a_MHz": {"HSE06": 4.51, "DD-PBE0": 4.46, "r²SCAN": 5.97, "PBEsol": 3.21}, "core's_part_of_a_in_HSE06_MHz": -3.52, "axial_b_MHz": {"HSE06": 3.7, "DD-PBE0": 3.68, "r²SCAN": 4.15, "PBEsol": 4.39}, "principal_values_in_HSE06_MHz": [11.9, 0.81, 0.8], "axis_of_b_in_HSE06": "-0.01 -0.01 1.00", "quadrupole_coupling_eQVzz/h_MHz": {"HSE06": -1.72, "DD-PBE0": -1.73, "r²SCAN": -1.64, "PBEsol": -1.46}, "η_in_HSE06": 0.06}, {"nucleus": "¹⁴N", "count": 2, "place_Å": "2.23 -0.63 1.35", "from_the_nearest_atom_with_the_most_spin_Å": 2.58, "neighbours": "1 B at 1.59 Å and 2 Si at 1.73 Å", "spin_on_each_atom": {"HSE06": 0.028, "DD-PBE0": 0.028, "r²SCAN": 0.033, "PBEsol": 0.041}, "spin_in_its_sphere_in_HSE06": {"s": 0.002, "p": 0.021}, "isotropic_a_MHz": {"HSE06": 4.91, "DD-PBE0": 4.93, "r²SCAN": 5.16, "PBEsol": 3.66}, "core's_part_of_a_in_HSE06_MHz": -1.51, "axial_b_MHz": {"HSE06": 1.76, "DD-PBE0": 1.75, "r²SCAN": 1.97, "PBEsol": 2.23}, "principal_values_in_HSE06_MHz": [8.42, 3.17, 3.14], "axis_of_b_in_HSE06": "0.72 0.37 0.59", "quadrupole_coupling_eQVzz/h_MHz": {"HSE06": -2.58, "DD-PBE0": -2.59, "r²SCAN": -2.48, "PBEsol": -2.3}, "η_in_HSE06": 0.38}, {"nucleus": "²⁹Si", "count": 2, "place_Å": "1.43 -0.22 -2.82", "from_the_nearest_atom_with_the_most_spin_Å": 3.22, "neighbours": "4 N at 1.73 to 1.76 Å", "spin_on_each_atom": {"HSE06": 0.0, "DD-PBE0": 0.0, "r²SCAN": 0.0, "PBEsol": 0.002}, "spin_in_its_sphere_in_HSE06": {"d": 0.001}, "isotropic_a_MHz": {"HSE06": 3.66, "DD-PBE0": 3.64, "r²SCAN": 4.28, "PBEsol": 4.33}, "axial_b_MHz": {"HSE06": -0.59, "DD-PBE0": -0.59, "r²SCAN": -0.6, "PBEsol": -0.52}, "principal_values_in_HSE06_MHz": [4.29, 4.21, 2.47], "axis_of_b_in_HSE06": "-0.57 -0.32 0.76"}, {"nucleus": "²⁹Si", "count": 2, "place_Å": "-0.37 -2.62 -2.89", "from_the_nearest_atom_with_the_most_spin_Å": 3.39, "neighbours": "4 N at 1.73 to 1.74 Å", "spin_on_each_atom": {"HSE06": 0.0, "DD-PBE0": 0.0, "r²SCAN": 0.0, "PBEsol": 0.001}, "spin_in_its_sphere_in_HSE06": {"d": 0.001}, "isotropic_a_MHz": {"HSE06": 2.72, "DD-PBE0": 2.7, "r²SCAN": 3.23, "PBEsol": 3.18}, "axial_b_MHz": {"HSE06": -0.48, "DD-PBE0": -0.49, "r²SCAN": -0.49, "PBEsol": -0.41}, "principal_values_in_HSE06_MHz": [3.25, 3.16, 1.75], "axis_of_b_in_HSE06": "0.03 0.54 0.84"}], "agreement_between_methods": {"about": "Each is against HSE06. The overlap is 1 − Σ|s − s′|/Σ(|s| + |s′|) over all atoms, and is 1 where their spins are the same. The counts and the mean are over the shells above that have a principal value of 5 MHz or more in HSE06, and the mean is of the changes' sizes, in the principal value whose axis lies nearest to that of HSE06's largest. DD-PBE0 has nearly HSE06's share of exact exchange in this host, so their agreement is little test.", "DD-PBE0": {"overlap_of_the_atoms'_spins": 1.0, "shells_with_the_same_sign_of_a": "6 of 6", "same_strongest_shell": true, "mean_change_in_the_largest_principal_value_percent": 0}, "r²SCAN": {"overlap_of_the_atoms'_spins": 0.95, "shells_with_the_same_sign_of_a": "6 of 6", "same_strongest_shell": true, "mean_change_in_the_largest_principal_value_percent": 9}, "PBEsol": {"overlap_of_the_atoms'_spins": 0.84, "shells_with_the_same_sign_of_a": "6 of 6", "same_strongest_shell": true, "mean_change_in_the_largest_principal_value_percent": 17}}, "host_crystal": {"space_group": "P6_3/m", "primitive_cell_Å": ["0.0000 0.0000 -2.9061", "3.8027 -6.5865 0.0000", "-7.6055 0.0000 0.0000"], "supercell_matrix": [[0, 2, 1], [0, 1, -1], [-4, -1, 0]], "nearest_image_Å": 13.2}, "run_times": ["a rough start in PBEsol or PBEsol+U, an HSE06 relaxation, and the couplings in HSE06 and then in the three other methods, in VASP (168 atoms): 3,567 s on 16 vCPUs (AMD EPYC)."]}